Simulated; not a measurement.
{"formula": "EuPb2P2", "space_group": "R-3m", "property": "magnetic ground state among collinear orders", "method": {"name": "r²SCAN+rVV10", "program": "dft", "known_error": "On compounds whose moments are Eu's in our tests, it told rightly whether a magnet has a net moment or is an antiferromagnet in 40 of 65, gave a net moment to 25 of the 51 antiferromagnets, and gave moments to all 6 that have no magnetic order. Its competing phases and elements may have used any of our builds. Put on one zero, their energies agreed within 0.13 meV per atom in nine of ten, but about one magnetic run in fifty ended in another state."}, "notes": ["The moments are spins alone, and a site's is that within a sphere whose radius is about 0.4 of its atom's shortest bond.", "The values with spin–orbit coupling rest on a further run, with no atom moved and the spins started along c. All the others leave it out.", "The polarisation is averaged over about 0.1 eV.", "r²SCAN can make the volume of a compound of divalent Eu 5% too small."], "caution": "Some of these results are doubtful; see the notes after them.", "structure": {"cell": {"a": 4.155, "c": 27.566}, "sites": [["Eu", "3a", 0, 0, 0], ["Pb", "6c", 0, 0, 0.2186], ["P", "6c", 0, 0, 0.3969]], "relaxed_in": "r²SCAN+rVV10", "starting_structure": "a calculated one from the Alexandria database"}, "values": {"magnetic_order": "ferromagnetic", "kind_of_order_is_decided_in_this_method": false, "net_moment_μB_per_formula_unit": 6.99, "magnetisation_T": 0.59, "site_moments_μB": {"Eu": 6.77}, "spin_polarisation_at_fermi_level_percent": 70, "with_spin_orbit": {"sizes_of_spin_moments_μB": {"Eu": 6.72}, "net_spin_moment_μB_per_formula_unit": 6.95}, "without_it_on_the_same_k_points": {"sizes_of_spin_moments_μB": {"Eu": 6.77}, "net_spin_moment_μB_per_formula_unit": 6.99}, "list_of_orders": [{"order": "parallel spins", "energy_meV_per_magnetic_atom": 0}, {"order": "spins opposed in none of the Eu–Eu pairs at 4.15 Å, none at 7.20 Å and all at 9.50 Å", "energy_meV_per_magnetic_atom": 1.1}, {"order": "spins opposed in 2/3 of the Eu–Eu pairs at 4.15 Å, 2/3 at 7.20 Å and half at 9.50 Å", "energy_meV_per_magnetic_atom": 14.5}, {"order": "spins opposed in 2/3 of the Eu–Eu pairs at 4.15 Å, 2/3 at 7.20 Å and 1/3 at 9.50 Å", "energy_meV_per_magnetic_atom": 14.7}]}, "ground_state": {"method": "r²SCAN+rVV10", "program": "dft", "energy_above_hull_meV_per_atom": 0}, "notes_on_the_results": {"notes": ["By their coarse meshes of k-points, the list's energies can be several meV off.", "The magnetic order is undecided, since the lowest states are too close to rank with confidence. One of them has opposed spins and no net moment, and the values are for another.", "This is the lowest state found from six collinear starts. The list's distances and energies, per Eu, are from rougher runs with fewer k-points, on the structure relaxed from parallel spins. With the full k-points, and relaxed only where that promised a gain, the best other state lies 1.4 meV per Eu higher. The list leaves out further states, from +15.1 up.", "It isn't a half-metal: the minority spin has a gap of 0.17 eV, but the Fermi level lies 0.08 eV above it. r²SCAN puts europium's filled 4f states too high, which often closes a gap, and then makes its magnetic order and spin polarisation unreliable. In that functional the crystal's electrons nearly fill whole bands, so the real one may well be a semiconductor.", "Spin–orbit coupling takes the ground state's density of states at the Fermi level from 0.08 to 0.14 per eV per atom.", "r²SCAN+rVV10 can choose the wrong magnetic order in a metal."]}}